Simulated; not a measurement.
{"formula": "ZnCr2S4", "space_group": "Fd-3m", "property": "the optical frequencies, with the atoms that move in each", "method": {"name": "lattice dynamics at Γ, starting from the crystal as relaxed in r²SCANh", "program": "our DFT code", "run_in": "r²SCANh", "as_run": ["Our DFT code calculated the vibrations at Γ from displacements in r²SCANh, for the relaxed crystal, in its magnetic order. The force constants come from a coarser k-mesh than usual, on which soft polar vibrations come out too soft."], "in_general": "The harmonic frequencies at the zone centre of the primitive cell are calculated in the ground state's own method and magnetic order, for a metal or an insulator. They leave out the longitudinal shift, anharmonicity and the rest of the zone, so they can't show that a crystal is stable. Against 15 or more crystals' measurements, r²SCAN's and HSE06's highest frequency was typically 2 or 3% off, more if soft. Our DFT code gives the force constants, or VASP the forces on displaced atoms, from which our own scripts take them. The scripts impose the crystal's symmetry and the acoustic sum rule, and find the modes."}, "notes": ["Our DFT code calculated the vibrations at Γ from displacements in r²SCANh, for the relaxed crystal, in its magnetic order. The force constants come from a coarser k-mesh than usual, on which soft polar vibrations come out too soft."], "structure": {"origin_choice": 2, "cell": {"a": 10.002}, "sites": [["Zn", "8a", 0.125, 0.125, 0.125], ["Cr", "16d", 0.5, 0.5, 0.5], ["S", "32e", 0.2596, 0.2596, 0.2596]], "relaxed_in": "r²SCANh", "starting_structure": "a measured one from the Crystallography Open Database"}, "values": {"lowest_optical_vibration_at_Γ_in_cm⁻¹": 131, "highest_vibration_at_Γ_without_the_longitudinal_shift_in_cm⁻¹": 393}, "notes_on_the_results": {"notes": ["Optical vibrations at Γ in cm⁻¹, each with the element that has the largest share of its kinetic energy: 131 (×3, 54% Zn), 134 (×3, 88% Zn), 142 (×3, 57% Cr), 215 (×2, 76% Cr), 249 (×3, 100% S), 257 (×3, 49% Cr), 262 (×2, 100% S), 295 (×3, 94% S), 313 (×3, 57% S), 314 (×2, 76% S), 315 (77% Cr), 335 (×3, 53% Cr), 349 (×3, 94% S), 380 (×3, 59% S), 384 (77% S), 393 (100% S). In a polar crystal these are the transverse frequencies.", "Each element's frequency in cm⁻¹, if one of its atoms moved in every primitive cell, all in step, with the other atoms held, as a root mean square over sites and directions: Zn 166, Cr 266 and S 293. The root mean square of all the frequencies at Γ, with the three acoustic ones as zero, is 270 cm⁻¹."]}, "run_times": {"this_calculation": ["Our DFT code, r²SCANh finite-difference Γ-point phonons with their ground state (14 atoms, 16 k-points, spin-polarised): 2.1 min on 32 vCPUs (AMD EPYC)."]}}